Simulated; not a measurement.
{"formula": "AgCuIn2S4", "space_group": "I-4", "property": "lattice thermal conductivity", "of": {"temperature_K": 600}, "method": {"name": "the phonons' Boltzmann equation with three-phonon, four-phonon and isotope scattering, and wave-like tunnelling between branches, on forces from r²SCAN", "program": "The DFT code, phono3py 4.13 and FourPhonon 1.3, with our own scripts for the force constants", "known_error": "In our tests near 300 K, some in PBEsol, crystals that were too anharmonic for this method or had imaginary modes came out at 0.3 to 4 times the measured value."}, "notes": ["Ag and Cu are ordered here on sites with like surroundings, over which a real sample may mix them at random. The conductivity is the ordered model's. Scattering by disorder is left out, so the disordered alloy's may be several times lower, above all where it mixes unlike masses.", "An element's sites are numbered in the order in which the structure lists them.", "Wavevectors q are in the reciprocal axes of the conventional cell.", "The remaining notes are on the crystal's structure and ground state.", "r²SCAN puts Cu's and Ag's filled d levels too high, so such a compound's gap is typically 0.6 to 1.1 eV too narrow, and can close."], "caution": "Some of these results are doubtful; see the notes after them.", "values": {"conductivity_W_per_m_K": null}, "structure": {"cell": {"a": 5.671, "c": 11.362}, "sites": [["Ag", "2a", 0, 0, 0], ["Cu", "2c", 0, 0.5, 0.25], ["In", "2b", 0, 0, 0.5], ["In", "2d", 0, 0.5, 0.75], ["S", "8g", 0.2318, 0.2588, 0.3668]], "relaxed_in": "r²SCAN", "starting_structure": "a calculated one from the Materials Project"}, "ground_state": {"method": "r²SCAN", "program": "dft", "energy_above_hull_meV_per_atom": 6, "magnetic_order": "none"}, "notes_on_the_results": {"notes": ["The conductivity isn't settled, since in displacements as large as thermal motion's at 600 K the cubic forces are 32.4% of the harmonic ones, and we trust force constants of the lattice at rest only up to 30%. Its phonons' widths are on average 6.2% of their frequencies. The fitted force constants give no imaginary phonon.", "The solution itself came to 1.01 W/(m K), as a mean over directions. That and the figures below may be far off, and count as no values. In our tests, crystals that were too anharmonic mostly came out at 0.4 to 0.9 times their measured conductivities, but CuI at 4 times. The force constants were fitted to the forces in 178 randomly displaced supercells, with Born charges found by perturbation theory with r²SCAN.", "By direction, the solution came to 0.99 W/(m K) in the plane of a and b, and 1.07 along c.", "The heat capacity is 1.78 MJ/(m³ K). In displacements as large as classical thermal motion's, the cubic forces are 32% of the harmonic ones. The strongest bonds set that figure, which says little of a loosely held atom. Over all the modes, most of which carry little heat, the phonons' widths are on average 6.2% of their frequencies, and would be 2.8% without four-phonon scattering. Four-phonon collisions make 45% of the scattering of those that carry the heat.", "Half of the heat is carried by phonons below 25 cm⁻¹, and nine tenths below 82, in a spectrum that reaches 339 and whose widest gap runs from 148 to 218. Half is carried by free paths of over 27 nm, in modes that hold 0.43% of the heat capacity. Half is carried by phonons that are faster than 1.9 km/s, and half by those that live longer than 14 ps. These medians follow whichever modes still carry the heat, so more scattering can raise them.", "By frequency, in steps of 20 cm⁻¹ from zero, the shares of the heat are 28, 45, 8, 8, 5 and 3%, with 3% above 120. By branch, counted from the lowest at each wavevector, the first 6 carry 34, 29, 13, 3, 3 and 3%, and the other 18 together 14%.", "These are the 8 modes with the largest shares of the heat on this mesh of 1,210 wavevectors, each with its number of equivalent wavevectors, its frequency, speed and lifetime, and their joint share: branch 2 at q = (1/11, 0, 0), ×4, 13 cm⁻¹, 2.3 km/s, 68 ps, 5.5%; branch 1 at q = (1/11, 0, 0), ×4, 12 cm⁻¹, 2.1 km/s, 69 ps, 5.0%; branch 3 at q = (0, 0, 1/5), ×2, 25 cm⁻¹, 4.1 km/s, 31 ps, 4.7%; branch 1 at q = (1/11, 0, 1/5), ×8, 12 cm⁻¹, 1.5 km/s, 64 ps, 4.3%; branch 2 at q = (1/11, 0, 1/5), ×8, 20 cm⁻¹, 2.3 km/s, 24 ps, 3.6%; branch 3 at q = (1/11, 0, 0), ×4, 22 cm⁻¹, 4.0 km/s, 14 ps, 3.3%; branch 2 at q = (1/11, 1/11, 1/5), ×8, 17 cm⁻¹, 1.6 km/s, 38 ps, 2.6%; branch 2 at q = (1/11, 1/11, 0), ×4, 20 cm⁻¹, 2.4 km/s, 30 ps, 2.5%. The modes nearest Γ also stand for the longer waves that the mesh misses, so their shares, and those of the lowest frequencies, depend on the mesh. The four-phonon rates are sampled at random, so the lifetime and share of a mode that is scattered mostly that way can be far off.", "It would be 96% higher without four-phonon scattering, the same with one isotope of each element, and the same by relaxation times, which treat every collision as resisting the flow. The rise without four-phonon scattering is more than those collisions' share suggests, partly since it rests on modes with little other scattering, which are sampled coarsely. Tunnelling between modes gives 16% of it, or 0.17 W/(m K), which is left out of the shares of the heat above. Our own correction for the longest sound waves, which phono3py's mesh samples poorly, gives 14% of the conductivity. In grains of 100 nm, whose walls scatter every phonon, it is 0.77 W/(m K), or 76% as much. Of the heat in those grains, tunnelling aside, half is carried below 32 cm⁻¹ and nine tenths below 95, and the lowest three branches carry 68%. With the bulk crystal's tunnelling, the conductivity within such a grain is 0.76 W/(m K) along a, 0.76 along b and 0.79 along c. Tunnelling isn't calculated again for the mean values without four-phonon scattering, with one isotope of each element and in grains, but is held at 0.17 W/(m K).", "By the fitted force constants, the lowest optical mode at Γ is 48 cm⁻¹, moving the atoms mostly perpendicular to c, with 55% of its kinetic energy on Ag, 18% on Cu, 15% on In (14% on In2) and 12% on S; and the lowest mode of the waves that double the cell, at q = (1/2, 1/2, 0), is 38 cm⁻¹, moving the atoms mostly perpendicular to c, with 70% of its kinetic energy on Ag, 13% on S and 13% on In (13% on In1). Under 40 cm⁻¹ the fit can be off by tens of cm⁻¹, and can hide a weak instability.", "At 600 K its phonons are strongly damped. Heat then also shifts their frequencies, which is left out, and can change the value by a third or more.", "A separate calculation of its harmonic spectrum, by frozen waves, found no imaginary mode at its own wavevectors."]}, "run_times": {"this_property": ["Drawing of randomly displaced supercells: 1 s on 4 vCPUs (Intel Xeon).", "r²SCAN single point, 182 runs: from 10 s (24 atoms, 36 k-points) to 82 s (40 atoms, 60 k-points) on 16 vCPUs (AMD EPYC), summing to 66 min.", "r²SCAN DFPT permittivity and Born charges with their ground state (8 atoms, 200 k-points, further k-points of its own for the field's response): 83 s on 16 vCPUs (AMD EPYC).", "phono3py and FourPhonon, phonon Boltzmann transport with three-phonon scattering and randomly sampled four-phonon processes, after a fit of force constants to given forces (8 atoms, 1,210 three-phonon q-points): 3.3 min on 16 vCPUs (AMD EPYC).", "Together these used 19 vCPU-hours."]}}